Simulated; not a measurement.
{"formula": "Rb5AuSb2", "space_group": "R-3m", "property": "spin–orbit splittings at the band edges", "method": {"name": "r²SCAN with spin–orbit coupling", "program": "dft", "known_error": "In our tests on 11 semiconductors with no atom heavier than tellurium, r²SCAN's split-off energies were typically 5% under the measured ones (in Carrier and Wei, arXiv:cond-mat/0403409), while its gaps are usually too narrow, and its spin splittings have had only one test against measurement (Sakano et al., arXiv:1205.3005)."}, "notes": ["The bands, and so the gap, were made self-consistent with spin–orbit coupling, with no atom moved.", "The crystal has an inversion, which with time reversal keeps every level twofold, so no band's spins are split.", "Coordinates of k are in the reciprocal axes of the conventional cell.", "The remaining notes are on the crystal's structure and ground state.", "The gap in r²SCAN+rVV10 is typically 20 to 30% too narrow, by our tests."], "structure": {"cell": {"a": 6.137, "c": 29.273}, "sites": [["Rb", "3a", 0, 0, 0], ["Rb", "6c", 0, 0, 0.1365], ["Rb", "6c", 0, 0, 0.2837], ["Au", "3b", 0, 0, 0.5], ["Sb", "6c", 0, 0, 0.4096]], "relaxed_in": "r²SCAN+rVV10", "starting_structure": "a calculated one from the Alexandria database"}, "values": {"r²SCAN_gap_without_the_coupling_eV": 1.29, "r²SCAN_gap_with_the_coupling_eV": 1.21, "valence_top_at": "zone-boundary point k = (0, 0, 1.5)", "conduction_bottom_at": "Γ", "valence_spin_splitting_meV": 0, "valence_spin_splitting_coefficient_α_eV_Å": 0, "conduction_spin_splitting_meV": 0, "conduction_spin_splitting_coefficient_α_eV_Å": 0}, "ground_state": {"method": "r²SCAN+rVV10", "program": "dft", "energy_above_hull_meV_per_atom": 0, "magnetic_order": "none"}, "notes_on_the_results": {"notes": ["Without the coupling, neither edge is a threefold level that lies clear of the other bands, so no split-off energy is given."]}, "run_times": {"this_property": ["r²SCAN single point, 2 runs (8 atoms): 9 s (32 k-points) and 11 s (108 k-points) on 4 vCPUs (Intel Xeon).", "r²SCAN single point with band energies, 2 runs (8 atoms, 32 k-points): 7 s (bands at 20 k-points) and 18 s (bands at 40 k-points) on 4 vCPUs.", "r²SCAN+SOC single point with band energies (8 atoms, 32 k-points, with a search for the band edges over many further k-points): 10 s on 16 vCPUs (Intel Xeon).", "Together these used 5.7 vCPU-minutes."]}}